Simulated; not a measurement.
{"title": "Diffusion of O through Ru₂Al₃, as an interstitial", "series": ["Light impurities in Ru₂Al₃, between the sites", "O in intermetallic compounds, between the sites"], "method": "Plane-wave PAW DFT in VASP 6.6.1, in a neutral periodic cell of the ideal crystal, of fixed size, with no spin–orbit coupling. The supercells have no spin, though PBEsol tested the guest's main structures for a moment. The learned potentials PET-MAD-S 1.6 and PET-OMat-S 1.0 proposed structures and shaped the optimiser's steps, and give none of the values. r²SCAN relaxed them with quicker settings: a coarse 2×2×2 k-mesh, a smearing of 0.2 eV, a cutoff of 400 eV, and softer PAW datasets, some with fewer semicore shells. Those also gave the guest's force constants, by central differences with the host held still. Its final energies are single points at 500 eV, with the recommended or harder datasets, on a 5×5×5 mesh in the coarse mesh's density (Harris's energy), extrapolated from a smearing of 0.1 eV to none. For those each structure was given any symmetry that it had within 0.1 Å, and stretched to those datasets' lattice, which was relaxed at 800 eV. r²SCAN+rVV10, PBEsol and RPBE gave single points at those structures on the coarse mesh, stretched to each one's own lattice (for r²SCAN+rVV10 only to first order, by the pressure), and take r²SCAN's correction for the mesh and its force constants. Each relaxed its own gases and elements.", "search": "Between them the potentials found 11 forms and tried 121 paths. r²SCAN's runs on those that could matter numbered 18 for single points, 6 for relaxations and 6 for searches for saddles. Each new saddle that converged was followed down to its ends. Twenty random cases were searched again, harder and from another seed but with the same potentials. They gave no path that was over 0.02 eV (1%) lower. The guest may push out a host atom that stays near, but the crystal has no other defect. In a real film, grain boundaries are often much faster than the lattice.", "definitions": "A migration barrier is the highest saddle of the lowest path found on which the guest can travel without end in those directions, over its lowest form. Directions are on the conventional cell's three axes. The diffusivity is a lone interstitial's, from harmonic transition-state theory for each hop found, summed over the crystal's network of them. It counts only the guest's own vibrations, and leaves out the host's, tunnelling, recrossing, expansion, melting and changes of phase. The theory fails where a barrier is under a few kT, and an error of 0.1 eV is 0.75 decades at 400 °C. The activation energy and D₀ are those of the tangent to ln D against 1/kT. The permeability is the interstitials' steady flux times a film's thickness, with 1 bar of each named gas on one side and no guest on the other. It assumes a dilute solution, surfaces in equilibrium with the gases, and that no compound of the guest forms, so under a reactive gas it's only a coefficient, to be scaled down to the guest's real activity. A relaxation volume is the defect's swelling of the crystal at a fixed shape: the rise in the cell's pressure times its volume, over the bulk modulus for an even scaling of the perfect crystal. A free crystal's can differ much where the crystal is anisotropic or its atoms shift under pressure, and a small one even in sign. The strain energy is roughly what the even swelling would release, and hasn't been taken off.", "known_errors": "The main method was set against measurements of B, C, N or O in compounds: 1 of its activation energies was off by 8% (0.17 eV too high). That had too few cases for a verdict. Any other quantity here is unchecked. In tests, a still finer mesh moved barriers by up to 0.04 eV (3%) in eight cases, harder datasets at 600 eV by up to 0.01 eV (1%) in six, and a self-consistent density by as much in five. The fine mesh's own correction can be 0.2 eV (about 10%), so the path that the coarse one chose may not be quite the lowest. The cell's size wasn't tested. Relaxation volumes come from the coarse mesh, and were up to 12% off for five interstitials, and probably about 20% for copper's vacancy, though one doubtful test gave 50%. A hop that seemed to lie well under the highest had only one single point, which can miss its top.", "host": {"name": "Ru₂Al₃", "structure": "Os₂Al₃ type", "space_group": "I4/mmm (139)", "r²SCAN lattice constants, Å": [3.077, 3.077, 14.277], "r²SCAN bulk modulus, under a uniform stretch with no relaxation, GPa": 199, "supercell": "125 sites, about 13 Å or more from their images", "formation energy, eV per atom": {"r²SCAN": -0.78, "r²SCAN+rVV10": -0.76, "PBEsol": -0.67, "RPBE": -0.68}, "r²SCAN mean Bader charges, e": {"Ru": -2.85, "Al": 1.9}}, "traps": "In r²SCAN, the Al vacancy binds this guest by 1.20 eV. That vacancy isn't a plain one: with the guest a host atom takes another element's site. In r²SCAN, the Ru vacancy binds this guest by 2.68 eV. Such traps lower the effective diffusivity, but not the steady permeation by interstitials.", "values": {"migration barrier within the (0 0 1) plane, eV": {"static": {"r²SCAN": 0.36, "r²SCAN+rVV10": 0.34, "PBEsol": 0.37, "RPBE": 0.42}, "with zero-point energies": {"r²SCAN": 0.32, "r²SCAN+rVV10": 0.3, "PBEsol": 0.33, "RPBE": 0.38}}, "migration barrier in all three dimensions, eV": {"static": {"r²SCAN": 2.47, "r²SCAN+rVV10": 2.48, "PBEsol": 2.26, "RPBE": 2.21}, "with zero-point energies": {"r²SCAN": 2.45, "r²SCAN+rVV10": 2.47, "PBEsol": 2.24, "RPBE": 2.19}}, "agreement": "r²SCAN, r²SCAN+rVV10, PBEsol and RPBE put the lowest static barrier from 0.34 to 0.42 eV, a spread of 22% of r²SCAN's value.", "diffusivity in the fastest direction": {"direction, in r²SCAN at 400 °C": "within the (0 0 1) plane", "log₁₀ D, with D in m²/s": {"100 °C": {"r²SCAN": -11.1, "r²SCAN+rVV10": -10.9, "PBEsol": -11.3, "RPBE": -11.9}, "400 °C": {"r²SCAN": -9.0, "r²SCAN+rVV10": -8.9, "PBEsol": -9.1, "RPBE": -9.5}, "800 °C": {"r²SCAN": -8.1, "r²SCAN+rVV10": -8.0, "PBEsol": -8.1, "RPBE": -8.3}}, "activation energy at 400 °C, eV": {"r²SCAN": 0.34, "r²SCAN+rVV10": 0.32, "PBEsol": 0.36, "RPBE": 0.41}, "log₁₀ D₀ at 400 °C, with D₀ in m²/s": {"r²SCAN": -6.5, "r²SCAN+rVV10": -6.5, "PBEsol": -6.4, "RPBE": -6.4}}, "diffusivity in the slowest direction": {"direction, in r²SCAN at 400 °C": "along [0 0 1]", "log₁₀ D, with D in m²/s": {"100 °C": {"r²SCAN": -39.3, "r²SCAN+rVV10": -39.5, "PBEsol": -36.4, "RPBE": -35.7}, "400 °C": {"r²SCAN": -24.5, "r²SCAN+rVV10": -24.6, "PBEsol": -22.8, "RPBE": -22.5}, "800 °C": {"r²SCAN": -17.6, "r²SCAN+rVV10": -17.6, "PBEsol": -16.5, "RPBE": -16.3}}, "activation energy at 400 °C, eV": {"r²SCAN": 2.46, "r²SCAN+rVV10": 2.48, "PBEsol": 2.25, "RPBE": 2.21}, "log₁₀ D₀ at 400 °C, with D₀ in m²/s": {"r²SCAN": -6.0, "r²SCAN+rVV10": -6.0, "PBEsol": -5.9, "RPBE": -5.9}}, "log₁₀ of the permeability in the fastest direction, in atoms m⁻¹ s⁻¹": {"under O₂": {"100 °C": {"r²SCAN": 28.8, "r²SCAN+rVV10": 30.2, "PBEsol": 29.4, "RPBE": 22.3}, "400 °C": {"r²SCAN": 23.9, "r²SCAN+rVV10": 24.7, "PBEsol": 24.2, "RPBE": 20.3}, "800 °C": {"r²SCAN": 21.7, "r²SCAN+rVV10": 22.2, "PBEsol": 21.9, "RPBE": 19.5}}, "under H₂O and H₂": {"100 °C": {"r²SCAN": 0.5, "r²SCAN+rVV10": 1.9, "PBEsol": -1.0, "RPBE": -4.5}, "400 °C": {"r²SCAN": 9.4, "r²SCAN+rVV10": 10.2, "PBEsol": 8.6, "RPBE": 6.6}, "800 °C": {"r²SCAN": 13.6, "r²SCAN+rVV10": 14.1, "PBEsol": 13.2, "RPBE": 11.9}}}}, "the lowest form, in r²SCAN": {"form": "The guest lies 1.41 Å from the nearest site, which is one of Al.", "guest's nearest atoms' distances, Å": {"Al": [1.74, 1.86, 1.86], "Ru": [2.04]}, "guest's Bader charge, e": -1.69, "guest's Bader volume, Å³": 10.4, "quanta of the guest's vibrations, meV": [47, 54, 90], "relaxation volume, Å³": 9.8, "strain energy of the fixed cell, eV": 0.04, "atoms around the guest (x y z from it, Å)": "Al -0.50 0.00 -1.66; Al 1.05 -1.51 0.31; Al 1.05 1.51 0.31; Ru -0.64 0.00 1.94; Al -2.06 -1.56 0.31; Al -2.06 1.56 0.31; Al 2.60 0.00 -1.40; Ru 2.60 0.00 1.63; Ru 1.08 1.56 -2.68; Ru 1.08 -1.56 -2.68; Al -0.49 3.05 -1.33; Al -0.49 -3.05 -1.33; Ru -0.51 -3.05 1.54; Ru -0.51 3.05 1.54"}, "the highest saddle for travel within the (0 0 1) plane, in r²SCAN": {"on a hop in which": "the guest moves 2.08 Å", "form": "The guest lies 1.56 Å from the nearest site, which is one of Al.", "guest's nearest atoms' distances, Å": {"Al": [1.82, 1.82, 2.1, 2.1], "Ru": [2.19, 2.19]}, "guest's Bader charge, e": -1.69, "guest's Bader volume, Å³": 10.2, "quanta of the guest's vibrations across the path, meV": [40, 75], "relaxation volume, Å³": 7.7, "strain energy of the fixed cell, eV": 0.02, "atoms around the guest (x y z from it, Å)": "Al 0.00 -1.81 0.21; Al 0.00 1.81 0.21; Al -1.51 0.00 -1.47; Al 1.51 0.00 -1.47; Ru -1.53 0.00 1.56; Ru 1.53 0.00 1.56; Ru 0.00 1.58 -2.68; Ru 0.00 -1.58 -2.68; Al 3.07 -1.54 0.24; Al -3.07 -1.54 0.24; Al 3.07 1.54 0.24; Al -3.07 1.54 0.24; Al 0.00 1.60 3.05; Al 0.00 -1.60 3.05"}, "the highest saddle for travel in all three dimensions, in r²SCAN": {"on a hop in which": "the guest moves 3.22 Å", "form": "The guest lies 1.52 Å from the nearest site, which is one of Al.", "guest's nearest atoms' distances, Å": {"Al": [1.77, 1.99, 2.18], "Ru": [1.98, 1.98]}, "guest's Bader charge, e": -1.54, "guest's Bader volume, Å³": 9.6, "quanta of the guest's vibrations across the path, meV": [67, 90], "relaxation volume, Å³": 12.4, "strain energy of the fixed cell, eV": 0.06, "atoms around the guest (x y z from it, Å)": "Al -1.33 0.00 -1.17; Ru 0.51 -1.91 0.21; Ru 0.51 1.91 0.21; Al -1.08 0.00 1.67; Al 1.95 0.00 -0.99; Al 2.06 0.00 1.77; Ru -2.65 -1.60 0.20; Ru -2.65 1.60 0.20; Al 0.45 1.64 -2.61; Al 0.45 -1.64 -2.61"}, "path": {"about": "These hops can be repeated without end, with any steps between forms that differ by under 0.35 Å, which are taken to have no barrier and aren't listed. Energies here are r²SCAN's with the quicker settings, which can be 0.1 eV or more off, over form A, which is the lowest. A form with no energy wasn't fully relaxed in DFT, and its shape may be a learned potential's.", "forms": {"A": {"energy, eV": 0.0, "form": "The guest lies 1.41 Å from the nearest site, which is one of Al.", "guest's nearest atoms' distances, Å": {"Al": [1.74, 1.86, 1.86], "Ru": [2.04]}}}, "hops": [{"from": "A", "to": "A", "in which": "the guest moves 0.71 Å", "top, eV": 0.09}, {"from": "A", "to": "A", "in which": "the guest moves 2.08 Å", "top, eV": 0.32}]}, "run_times": ["a perfect crystal, relaxed in r²SCAN in VASP, 4 runs (1 to 5 atoms): 50 to 1,360 s each on 32 vCPUs (AMD EPYC).", "a perfect crystal, relaxed in PBEsol in VASP, 3 runs (1 to 5 atoms): 27 to 375 s each on 32 vCPUs (AMD EPYC).", "a perfect crystal, relaxed in RPBE in VASP, 3 runs (1 to 5 atoms): 27 to 685 s each on 32 vCPUs (AMD EPYC).", "a perfect crystal, relaxed in r²SCAN+rVV10 in VASP, 3 runs (1 to 5 atoms): 52 to 811 s each on 32 vCPUs (AMD EPYC, Intel Xeon).", "a reference gas, relaxed in r²SCAN in VASP, with its vibrations, 3 runs (2 to 3 atoms): 197 to 478 s each on 16 vCPUs (AMD EPYC).", "a reference gas, relaxed in PBEsol in VASP, with its vibrations, 3 runs (2 to 3 atoms): 195 to 297 s each on 16 vCPUs (AMD EPYC, Intel Xeon).", "a reference gas, relaxed in RPBE in VASP, with its vibrations, 3 runs (2 to 3 atoms): 90 to 297 s each on 16 vCPUs (AMD EPYC, Intel Xeon).", "a reference gas, relaxed in r²SCAN+rVV10 in VASP, with its vibrations, 3 runs (2 to 3 atoms): 550 to 1,077 s each on 16 vCPUs (AMD EPYC).", "single points in r²SCAN and r²SCAN+rVV10 in VASP, with Bader charges by critic2, and r²SCAN's levels on the fine mesh, 7 runs (125 to 126 atoms): 2,431 to 6,912 s each on 32 vCPUs (AMD EPYC, Intel Xeon).", "a PBEsol single point in VASP, on the coarse mesh, 7 runs (125 to 126 atoms): 534 to 1,107 s each on 16 vCPUs (AMD EPYC).", "a RPBE single point in VASP, on the coarse mesh, 7 runs (125 to 126 atoms): 662 to 1,631 s each on 16 vCPUs (AMD EPYC, Intel Xeon).", "a search for forms and paths with the learned potential PET-MAD-S 1.6, which only proposes structures (126 atoms): 1,694 s on 8 vCPUs (AMD EPYC).", "a search for forms and paths with the learned potential PET-OMat-S 1.0, which only proposes structures (126 atoms): 1,613 s on 8 vCPUs (Intel Xeon).", "the choice of the next runs, with any further paths from the learned potential PET-MAD-S 1.6, 6 runs: 2 to 3 s each on 4 vCPUs (AMD EPYC, Intel Xeon).", "a r²SCAN single point in VASP, to screen a proposed structure, 18 runs (126 atoms): 439 to 941 s each on 16 vCPUs (AMD EPYC, Intel Xeon).", "a r²SCAN relaxation in VASP, with the guest's force constants, 6 runs (126 atoms): 1,979 to 9,617 s each on 32 vCPUs (AMD EPYC, Intel Xeon).", "a r²SCAN search for a saddle in VASP, with the guest's force constants and a descent to its ends, 6 runs (126 atoms): 1,979 to 8,533 s each on 32 vCPUs (AMD EPYC, Intel Xeon).", "PBEsol single points in VASP, with and without spin, 2 runs (126 atoms): 1,429 to 1,670 s each on 16 vCPUs (AMD EPYC)."]}